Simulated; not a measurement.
{"material": "amorphous Si₀.₆Ta₀.₄O₁.₈₉N₀.₂₁ on 4H-SiC", "family": "amorphous insulators on GaN and silicon carbide", "design": {"channel": "4H-SiC", "host": "Si", "guest": "Ta", "share": 0.4, "nitrogen": 0.1}, "what": "one periodic stack of amorphous Si₀.₆Ta₀.₄O₁.₈₉N₀.₂₁ and 4H-SiC(0001), with two interfaces", "formula": "Ta14C120H24N8O77Si141", "method": "Quenched from the melt with the learned potential PET-MAD, and partly relaxed in r²SCAN with the channel's inner planes held. The barriers use this stack's line-up, HSE06 edges for the channel, and dielectric-dependent PBE0 edges for the vibrating glass. The channel is two mirrored halves, whose backs are capped with hydrogen and face each other across a gap.", "check_against_measurements": {"summary": "Barriers for holes were compared with 18 photoemission values from three groups, mostly of simple oxides on GaN. A change of insulator within one group's values was 0.63 eV off, against 1.03 eV for predicting no change, but among the metal oxides alone it was hardly better than predicting no change. Barriers for electrons failed the same check (1.6 eV off, no better than no change), and oxynitrides, the interface's own dipole and the other properties are unchecked.", "properties": {"barrier for holes": {"bar": "missed, with an error in a change of 0.63 eV, where 0.5 was allowed and predicting no change gives 1.03", "least_change_taken_as_resolved": "0.65 eV"}}, "failed": {"barrier for electrons": "an error in a change of 1.63 eV, against a bar of 0.50 and 1.60 for predicting no change"}}, "known_limit": "Against 12 measured cases on GaN and SiC, ten of this method's conduction edges were within about 0.8 eV, as often high as low. MgO's was about 3 eV too low, and that of an oxide of Al and Ti 1.5 eV too high. So a change in the barrier for electrons between insulators was no better than predicting none.", "caveats": ["By our own rule, a cell is partly crystallised if its cations' strongest Bragg peak is over half a perfect crystal's. Glassy ones have 0.15 to 0.4 of it, and some lie between.", "The hybrid's gaps of these glasses can miss those of real films by about 2 eV either way. Silica's is 9.9 eV against a measured 8.9 (Afanas'ev and Stesmans, 2000), and MgO's barriers on GaN are 2.3 eV for holes and 0.1 for electrons, against a measured 1.2 and 2.8 (Supardan and colleagues, 2019)."], "against_photoemission": "This very pair wasn't compared. In the check's SiO₂ on 4H-SiC, the insulator's conduction edge over the channel's valence edge is 0.13 eV above one group's measured value, and the barrier for holes is 0.88 eV above one group's measured value. Nitrogen moves the valence edge, and this design may miss by another amount.", "quench_ps": 13.8, "partly_crystallised": false, "strongest_bragg_peak_of_the_cations": 0.251, "barriers_ev": {"electrons": 1.271, "holes": 1.892}, "r2scan_gap_at_one_k_point_ev": 2.867, "largest_force_left_ev_angstrom": 0.126, "structure_from_learned_potential": {"lattice_angstrom": [[9.228, 5.328, 0.0], [-9.228, 5.328, 0.0], [0.0, 0.0, 45.52]], "sites_fractional": [["Si", 0.0016, 0.5019, 0.6019], ["Si", 0.1683, 0.8349, 0.6034], ["Si", 0.0028, 0.0023, 0.5994], ["Si", 0.17, 0.337, 0.6005], ["Si", 0.3404, 0.6709, 0.6024], ["Si", 0.3363, 0.1739, 0.6024], ["Si", 0.5006, 0.5025, 0.6005], ["Si", 0.6744, 0.8436, 0.6019], ["Si", 0.506, 0.0096, 0.6044], ["Si", 0.6689, 0.3361, 0.6018], ["Si", 0.8406, 0.6688, 0.6031], ["Si", 0.838, 0.1699, 0.6005], ["C", 0.1707, 0.6695, 0.5892], ["C", 0.3354, 0.0041, 0.5906], ["C", 0.1703, 0.1701, 0.5874], ["C", 0.3356, 0.504, 0.587], ["C", 0.5044, 0.8408, 0.5891], ["C", 0.5025, 0.3363, 0.5877], ["C", 0.671, 0.6708, 0.59], ["C", 0.8372, 0.004, 0.5861], ["C", 0.6703, 0.1702, 0.5882], ["C", 0.8355, 0.5015, 0.5881], ["C", 0.0041, 0.8351, 0.588], ["C", 0.0036, 0.3375, 0.5882], ["Si", 0.1674, 0.6673, 0.5472], ["Si", 0.3335, 0.0006, 0.5476], ["Si", 0.1677, 0.1673, 0.5462], ["Si", 0.3335, 0.5009, 0.5462], ["Si", 0.5008, 0.8352, 0.5472], ["Si", 0.5002, 0.3336, 0.5465], ["Si", 0.6676, 0.6674, 0.5473], ["Si", 0.8333, 0.0002, 0.5458], ["Si", 0.6669, 0.1668, 0.5468], ["Si", 0.8335, 0.5001, 0.5468], ["Si", 0.0007, 0.8331, 0.5467], ["Si", 0.0005, 0.3342, 0.5465], ["C", 0.1667, 0.5, 0.533], ["C", 0.3333, 0.8333, 0.533], ["C", 0.1667, 1.0, 0.533], ["C", 0.3333, 0.3333, 0.533], ["C", 0.5, 0.6667, 0.533], ["C", 0.5, 0.1667, 0.533], ["C", 0.6667, 0.5, 0.533], ["C", 0.8333, 0.8333, 0.533], ["C", 0.6667, 1.0, 0.533], ["C", 0.8333, 0.3333, 0.533], ["C", 0.0, 0.6667, 0.533], ["C", 0.0, 0.1667, 0.533], ["Si", 0.1667, 0.5, 0.4914], ["Si", 0.3333, 0.8333, 0.4914], ["Si", 0.1667, 1.0, 0.4914], ["Si", 0.3333, 0.3333, 0.4914], ["Si", 0.5, 0.6667, 0.4914], ["Si", 0.5, 0.1667, 0.4914], ["Si", 0.6667, 0.5, 0.4914], ["Si", 0.8333, 0.8333, 0.4914], ["Si", 0.6667, 1.0, 0.4914], ["Si", 0.8333, 0.3333, 0.4914], ["Si", 0.0, 0.6667, 0.4914], ["Si", 0.0, 0.1667, 0.4914], ["C", 0.1667, 0.6667, 0.4775], ["C", 0.3333, 0.0, 0.4775], ["C", 0.1667, 0.1667, 0.4775], ["C", 0.3333, 0.5, 0.4775], ["C", 0.5, 0.8333, 0.4775], ["C", 0.5, 0.3333, 0.4775], ["C", 0.6667, 0.6667, 0.4775], ["C", 0.8333, 0.0, 0.4775], ["C", 0.6667, 0.1667, 0.4775], ["C", 0.8333, 0.5, 0.4775], ["C", 0.0, 0.8333, 0.4775], ["C", 0.0, 0.3333, 0.4775], ["Si", 0.1667, 0.6667, 0.4361], ["Si", 0.3333, 0.0, 0.4361], ["Si", 0.1667, 0.1667, 0.4361], ["Si", 0.3333, 0.5, 0.4361], ["Si", 0.5, 0.8333, 0.4361], ["Si", 0.5, 0.3333, 0.4361], ["Si", 0.6667, 0.6667, 0.4361], ["Si", 0.8333, 0.0, 0.4361], ["Si", 0.6667, 0.1667, 0.4361], ["Si", 0.8333, 0.5, 0.4361], ["Si", 0.0, 0.8333, 0.4361], ["Si", 0.0, 0.3333, 0.4361], ["C", 1.0, 0.5, 0.4224], ["C", 0.1667, 0.8333, 0.4224], ["C", 0.0, 0.0, 0.4224], ["C", 0.1667, 0.3333, 0.4224], ["C", 0.3333, 0.6667, 0.4224], ["C", 0.3333, 0.1667, 0.4224], ["C", 0.5, 0.5, 0.4224], ["C", 0.6667, 0.8333, 0.4224], ["C", 0.5, 1.0, 0.4224], ["C", 0.6667, 0.3333, 0.4224], ["C", 0.8333, 0.6667, 0.4224], ["C", 0.8333, 0.1667, 0.4224], ["Si", 1.0, 0.5, 0.3808], ["Si", 0.1667, 0.8333, 0.3808], ["Si", 0.0, 0.0, 0.3808], ["Si", 0.1667, 0.3333, 0.3808], ["Si", 0.3333, 0.6667, 0.3808], ["Si", 0.3333, 0.1667, 0.3808], ["Si", 0.5, 0.5, 0.3808], ["Si", 0.6667, 0.8333, 0.3808], ["Si", 0.5, 1.0, 0.3808], ["Si", 0.6667, 0.3333, 0.3808], ["Si", 0.8333, 0.6667, 0.3808], ["Si", 0.8333, 0.1667, 0.3808], ["C", 0.1667, 0.6667, 0.3669], ["C", 0.3333, 0.0, 0.3669], ["C", 0.1667, 0.1667, 0.3669], ["C", 0.3333, 0.5, 0.3669], ["C", 0.5, 0.8333, 0.3669], ["C", 0.5, 0.3333, 0.3669], ["C", 0.6667, 0.6667, 0.3669], ["C", 0.8333, 0.0, 0.3669], ["C", 0.6667, 0.1667, 0.3669], ["C", 0.8333, 0.5, 0.3669], ["C", 0.0, 0.8333, 0.3669], ["C", 0.0, 0.3333, 0.3669], ["H", 0.1667, 0.6667, 0.3434], ["H", 0.3333, 0.0, 0.3434], ["H", 0.1667, 0.1667, 0.3434], ["H", 0.3333, 0.5, 0.3434], ["H", 0.5, 0.8333, 0.3434], ["H", 0.5, 0.3333, 0.3434], ["H", 0.6667, 0.6667, 0.3434], ["H", 0.8333, 0.0, 0.3434], ["H", 0.6667, 0.1667, 0.3434], ["H", 0.8333, 0.5, 0.3434], ["H", 0.0, 0.8333, 0.3434], ["H", 0.0, 0.3333, 0.3434], ["Si", 0.9934, 0.4986, 0.0001], ["Si", 0.1545, 0.8259, 0.9991], ["Si", 0.9905, 0.9959, 0.9993], ["Si", 0.1685, 0.3368, 0.9991], ["Si", 0.3283, 0.676, 0.0009], ["Si", 0.3308, 0.1628, 0.998], ["Si", 0.4949, 0.5012, 0.0002], ["Si", 0.6584, 0.8278, 0.0008], ["Si", 0.501, 0.9998, 0.0023], ["Si", 0.66, 0.3284, 0.9983], ["Si", 0.8271, 0.6631, 0.0026], ["Si", 0.8327, 0.1646, 0.9997], ["C", 0.1584, 0.6644, 0.0145], ["C", 0.3274, 0.9948, 0.0124], ["C", 0.1633, 0.1647, 0.0118], ["C", 0.3304, 0.5049, 0.0134], ["C", 0.4982, 0.8336, 0.0155], ["C", 0.4949, 0.3319, 0.0125], ["C", 0.6617, 0.6645, 0.0146], ["C", 0.8265, 0.9963, 0.0139], ["C", 0.6674, 0.1682, 0.0139], ["C", 0.8259, 0.4942, 0.0143], ["C", 0.995, 0.8337, 0.0143], ["C", 0.999, 0.3334, 0.0126], ["Si", 0.1651, 0.6663, 0.0555], ["Si", 0.3315, 0.9988, 0.0548], ["Si", 0.1663, 0.1662, 0.0544], ["Si", 0.3326, 0.5009, 0.0551], ["Si", 0.5, 0.8334, 0.0562], ["Si", 0.4993, 0.3331, 0.0547], ["Si", 0.6658, 0.6663, 0.0558], ["Si", 0.832, 0.9991, 0.0553], ["Si", 0.6675, 0.1676, 0.0553], ["Si", 0.8316, 0.4982, 0.0555], ["Si", 0.9997, 0.834, 0.0555], ["Si", 0.0001, 0.3336, 0.0549], ["C", 0.1667, 0.5, 0.069], ["C", 0.3333, 0.8333, 0.069], ["C", 0.1667, 1.0, 0.069], ["C", 0.3333, 0.3333, 0.069], ["C", 0.5, 0.6667, 0.069], ["C", 0.5, 0.1667, 0.069], ["C", 0.6667, 0.5, 0.069], ["C", 0.8333, 0.8333, 0.069], ["C", 0.6667, 1.0, 0.069], ["C", 0.8333, 0.3333, 0.069], ["C", 0.0, 0.6667, 0.069], ["C", 0.0, 0.1667, 0.069], ["Si", 0.1667, 0.5, 0.1106], ["Si", 0.3333, 0.8333, 0.1106], ["Si", 0.1667, 1.0, 0.1106], ["Si", 0.3333, 0.3333, 0.1106], ["Si", 0.5, 0.6667, 0.1106], ["Si", 0.5, 0.1667, 0.1106], ["Si", 0.6667, 0.5, 0.1106], ["Si", 0.8333, 0.8333, 0.1106], ["Si", 0.6667, 1.0, 0.1106], ["Si", 0.8333, 0.3333, 0.1106], ["Si", 0.0, 0.6667, 0.1106], ["Si", 0.0, 0.1667, 0.1106], ["C", 0.1667, 0.6667, 0.1245], ["C", 0.3333, 0.0, 0.1245], ["C", 0.1667, 0.1667, 0.1245], ["C", 0.3333, 0.5, 0.1245], ["C", 0.5, 0.8333, 0.1245], ["C", 0.5, 0.3333, 0.1245], ["C", 0.6667, 0.6667, 0.1245], ["C", 0.8333, 0.0, 0.1245], ["C", 0.6667, 0.1667, 0.1245], ["C", 0.8333, 0.5, 0.1245], ["C", 0.0, 0.8333, 0.1245], ["C", 0.0, 0.3333, 0.1245], ["Si", 0.1667, 0.6667, 0.166], ["Si", 0.3333, 0.0, 0.166], ["Si", 0.1667, 0.1667, 0.166], ["Si", 0.3333, 0.5, 0.166], ["Si", 0.5, 0.8333, 0.166], ["Si", 0.5, 0.3333, 0.166], ["Si", 0.6667, 0.6667, 0.166], ["Si", 0.8333, 0.0, 0.166], ["Si", 0.6667, 0.1667, 0.166], ["Si", 0.8333, 0.5, 0.166], ["Si", 0.0, 0.8333, 0.166], ["Si", 0.0, 0.3333, 0.166], ["C", 1.0, 0.5, 0.1797], ["C", 0.1667, 0.8333, 0.1797], ["C", 0.0, 0.0, 0.1797], ["C", 0.1667, 0.3333, 0.1797], ["C", 0.3333, 0.6667, 0.1797], ["C", 0.3333, 0.1667, 0.1797], ["C", 0.5, 0.5, 0.1797], ["C", 0.6667, 0.8333, 0.1797], ["C", 0.5, 1.0, 0.1797], ["C", 0.6667, 0.3333, 0.1797], ["C", 0.8333, 0.6667, 0.1797], ["C", 0.8333, 0.1667, 0.1797], ["Si", 1.0, 0.5, 0.2213], ["Si", 0.1667, 0.8333, 0.2213], ["Si", 0.0, 0.0, 0.2213], ["Si", 0.1667, 0.3333, 0.2213], ["Si", 0.3333, 0.6667, 0.2213], ["Si", 0.3333, 0.1667, 0.2213], ["Si", 0.5, 0.5, 0.2213], ["Si", 0.6667, 0.8333, 0.2213], ["Si", 0.5, 1.0, 0.2213], ["Si", 0.6667, 0.3333, 0.2213], ["Si", 0.8333, 0.6667, 0.2213], ["Si", 0.8333, 0.1667, 0.2213], ["C", 0.1667, 0.6667, 0.2351], ["C", 0.3333, 0.0, 0.2351], ["C", 0.1667, 0.1667, 0.2351], ["C", 0.3333, 0.5, 0.2351], ["C", 0.5, 0.8333, 0.2351], ["C", 0.5, 0.3333, 0.2351], ["C", 0.6667, 0.6667, 0.2351], ["C", 0.8333, 0.0, 0.2351], ["C", 0.6667, 0.1667, 0.2351], ["C", 0.8333, 0.5, 0.2351], ["C", 0.0, 0.8333, 0.2351], ["C", 0.0, 0.3333, 0.2351], ["H", 0.1667, 0.6667, 0.2586], ["H", 0.3333, 0.0, 0.2586], ["H", 0.1667, 0.1667, 0.2586], ["H", 0.3333, 0.5, 0.2586], ["H", 0.5, 0.8333, 0.2586], ["H", 0.5, 0.3333, 0.2586], ["H", 0.6667, 0.6667, 0.2586], ["H", 0.8333, 0.0, 0.2586], ["H", 0.6667, 0.1667, 0.2586], ["H", 0.8333, 0.5, 0.2586], ["H", 0.0, 0.8333, 0.2586], ["H", 0.0, 0.3333, 0.2586], ["Ta", 0.2958, 0.5642, 0.8911], ["Si", 0.6678, 0.8624, 0.7857], ["Si", 0.9498, 0.3878, 0.8576], ["O", 0.4935, 0.5192, 0.9645], ["O", 0.9647, 0.9894, 0.9633], ["Si", 0.4425, 0.3723, 0.71], ["O", 0.416, 0.5362, 0.8597], ["O", 0.309, 0.3852, 0.9061], ["Si", 0.8606, 0.0231, 0.6499], ["O", 0.9171, 0.6293, 0.9172], ["O", 0.5139, 0.8297, 0.6924], ["O", 0.3529, 0.2322, 0.7304], ["O", 0.6109, 0.8076, 0.8184], ["O", 0.3844, 0.4889, 0.7846], ["O", 0.0226, 0.4053, 0.7195], ["O", 0.9829, 0.5151, 0.9642], ["O", 0.1557, 0.8179, 0.6399], ["N", 0.696, 0.8735, 0.6397], ["O", 0.3063, 0.5723, 0.7337], ["O", 0.0162, 0.0566, 0.7372], ["O", 0.5226, 0.0085, 0.9666], ["O", 0.3651, 0.6751, 0.6379], ["O", 0.5636, 0.2994, 0.8458], ["O", 0.8675, 0.2597, 0.7701], ["O", 0.8525, 0.1608, 0.6362], ["O", 0.8512, 0.266, 0.8824], ["O", 0.3126, 0.2943, 0.8383], ["O", 0.7908, 0.0936, 0.7269], ["O", 0.3472, 0.1582, 0.9621], ["O", 0.7225, 0.2394, 0.6926], ["O", 0.3159, 0.7363, 0.8745], ["Si", 0.1601, 0.5776, 0.7234], ["Ta", 0.2851, 0.4665, 0.8211], ["O", 0.3287, 0.3764, 0.6856], ["O", 0.7752, 0.8429, 0.7168], ["N", 0.7092, 0.5616, 0.8708], ["Ta", 0.5319, 0.7316, 0.6641], ["Si", 0.2048, 0.8218, 0.7651], ["O", 0.8553, 0.0132, 0.8597], ["Si", 0.9064, 0.0742, 0.9421], ["O", 0.0737, 0.7984, 0.789], ["Ta", 0.019, 0.6569, 0.6631], ["O", 0.6582, 0.327, 0.6373], ["O", 0.1866, 0.3366, 0.6365], ["Si", 0.3306, 0.3472, 0.6511], ["N", 0.5352, 0.52, 0.7318], ["Si", 0.1713, 0.3405, 0.9283], ["O", 0.1359, 0.0774, 0.8003], ["O", 0.9002, 0.8388, 0.8944], ["O", 0.7814, 0.99, 0.9183], ["Si", 0.8771, 0.016, 0.7167], ["O", 0.8393, 0.9134, 0.7832], ["O", 0.5664, 0.7402, 0.7621], ["Si", 0.8368, 0.6069, 0.8425], ["Si", 0.9604, 0.3391, 0.7985], ["Si", 0.5052, 0.1356, 0.8335], ["N", 0.2068, 0.9597, 0.746], ["Si", 0.938, 0.9197, 0.8628], ["O", 0.8778, 0.7312, 0.7509], ["Ta", 0.7377, 0.6538, 0.715], ["O", 0.6406, 0.3035, 0.9622], ["O", 0.6005, 0.8399, 0.8768], ["N", 0.4433, 0.6838, 0.9206], ["O", 0.5555, 0.3543, 0.689], ["O", 0.8507, 0.1594, 0.964], ["Si", 0.9667, 0.65, 0.9512], ["Si", 0.8004, 0.6673, 0.9015], ["Ta", 0.4404, 0.8645, 0.9352], ["O", 0.9993, 0.5058, 0.6384], ["O", 0.1506, 0.6402, 0.6905], ["Ta", 0.9148, 0.5906, 0.7734], ["O", 0.0021, 0.5062, 0.7963], ["O", 0.8317, 0.6559, 0.9671], ["O", 0.3919, 0.0676, 0.6932], ["O", 0.1885, 0.3491, 0.9636], ["O", 0.1055, 0.0434, 0.8588], ["Ta", 0.0257, 0.9476, 0.7697], ["O", 0.8848, 0.6355, 0.694], ["N", 0.113, 0.6592, 0.7489], ["O", 0.7971, 0.4431, 0.7454], ["O", 0.3339, 0.7275, 0.9668], ["O", 0.474, 0.4883, 0.6365], ["N", 0.4948, 0.2847, 0.9045], ["O", 0.1257, 0.44, 0.8575], ["O", 0.5422, 0.1548, 0.7987], ["Ta", 0.7284, 0.056, 0.883], ["O", 0.913, 0.7855, 0.841], ["Ta", 0.5613, 0.1934, 0.6698], ["O", 0.5893, 0.0613, 0.9137], ["Si", 0.3568, 0.0821, 0.7278], ["O", 0.3422, 0.2051, 0.639], ["O", 0.3631, 0.8779, 0.78], ["Ta", 0.4821, 0.8226, 0.8463], ["O", 0.1124, 0.7953, 0.9636], ["O", 0.5148, 0.0395, 0.64], ["O", 0.7952, 0.5657, 0.8078], ["O", 0.1359, 0.4676, 0.9174], ["O", 0.6337, 0.8056, 0.9644], ["Si", 0.5149, 0.0313, 0.775], ["Si", 0.2184, 0.1171, 0.8324], ["O", 0.93, 0.5309, 0.8544], ["Ta", 0.8316, 0.288, 0.73], ["O", 0.9899, 0.005, 0.6349], ["Si", 0.5586, 0.6591, 0.9427], ["O", 0.8736, 0.2827, 0.8289], ["O", 0.5064, 0.0981, 0.7435], ["O", 0.6355, 0.6437, 0.68], ["O", 0.33, 0.9425, 0.9249], ["O", 0.1107, 0.3373, 0.8011], ["O", 0.3287, 0.0548, 0.8347], ["O", 0.8689, 0.666, 0.6379], ["N", 0.5639, 0.0309, 0.8498], ["O", 0.9173, 0.0601, 0.6829], ["Si", 0.4409, 0.5789, 0.7535], ["O", 0.6682, 0.6396, 0.9221], ["Ta", 0.4928, 0.1665, 0.9348], ["Ta", 0.5026, 0.3967, 0.8719], ["O", 0.326, 0.6549, 0.8206], ["O", 0.6437, 0.9971, 0.7783], ["O", 0.0418, 0.1806, 0.9214]]}, "structure_after_r2scan": {"lattice_angstrom": [[9.228, 5.328, 0.0], [-9.228, 5.328, 0.0], [0.0, 0.0, 45.52]], "sites_fractional": [["Si", 0.002, 0.5001, 0.6016], ["Si", 0.1689, 0.8332, 0.6034], ["Si", 0.0031, 0.001, 0.5995], ["Si", 0.1699, 0.335, 0.6007], ["Si", 0.3406, 0.6691, 0.6023], ["Si", 0.336, 0.1716, 0.6021], ["Si", 0.5001, 0.5001, 0.6007], ["Si", 0.6744, 0.8414, 0.6018], ["Si", 0.5063, 0.0072, 0.604], ["Si", 0.6691, 0.3342, 0.6019], ["Si", 0.8415, 0.6673, 0.6033], ["Si", 0.8378, 0.1684, 0.6006], ["C", 0.1711, 0.668, 0.5891], ["C", 0.3357, 0.0025, 0.5905], ["C", 0.17, 0.1684, 0.5874], ["C", 0.3354, 0.5021, 0.5871], ["C", 0.5046, 0.839, 0.589], ["C", 0.5029, 0.335, 0.5878], ["C", 0.671, 0.6687, 0.5902], ["C", 0.8373, 0.0027, 0.5862], ["C", 0.6707, 0.1689, 0.5882], ["C", 0.8355, 0.4999, 0.5882], ["C", 0.0045, 0.8342, 0.5882], ["C", 0.0037, 0.3357, 0.5882], ["Si", 0.1675, 0.6669, 0.5472], ["Si", 0.3334, 0.0002, 0.5476], ["Si", 0.1675, 0.1669, 0.5463], ["Si", 0.3334, 0.5004, 0.5463], ["Si", 0.5009, 0.8349, 0.5472], ["Si", 0.5003, 0.3334, 0.5466], ["Si", 0.6676, 0.6669, 0.5473], ["Si", 0.8332, 0.0, 0.5458], ["Si", 0.6671, 0.1666, 0.5468], ["Si", 0.8334, 0.4998, 0.5468], ["Si", 0.0008, 0.8329, 0.5468], ["Si", 0.0006, 0.3339, 0.5465], ["C", 0.1667, 0.5, 0.533], ["C", 0.3333, 0.8333, 0.533], ["C", 0.1667, 1.0, 0.533], ["C", 0.3333, 0.3333, 0.533], ["C", 0.5, 0.6667, 0.533], ["C", 0.5, 0.1667, 0.533], ["C", 0.6667, 0.5, 0.533], ["C", 0.8333, 0.8333, 0.533], ["C", 0.6667, 1.0, 0.533], ["C", 0.8333, 0.3333, 0.533], ["C", 0.0, 0.6667, 0.533], ["C", 0.0, 0.1667, 0.533], ["Si", 0.1667, 0.5, 0.4914], ["Si", 0.3333, 0.8333, 0.4914], ["Si", 0.1667, 1.0, 0.4914], ["Si", 0.3333, 0.3333, 0.4914], ["Si", 0.5, 0.6667, 0.4914], ["Si", 0.5, 0.1667, 0.4914], ["Si", 0.6667, 0.5, 0.4914], ["Si", 0.8333, 0.8333, 0.4914], ["Si", 0.6667, 1.0, 0.4914], ["Si", 0.8333, 0.3333, 0.4914], ["Si", 0.0, 0.6667, 0.4914], ["Si", 0.0, 0.1667, 0.4914], ["C", 0.1667, 0.6667, 0.4775], ["C", 0.3333, 0.0, 0.4775], ["C", 0.1667, 0.1667, 0.4775], ["C", 0.3333, 0.5, 0.4775], ["C", 0.5, 0.8333, 0.4775], ["C", 0.5, 0.3333, 0.4775], ["C", 0.6667, 0.6667, 0.4775], ["C", 0.8333, 0.0, 0.4775], ["C", 0.6667, 0.1667, 0.4775], ["C", 0.8333, 0.5, 0.4775], ["C", 0.0, 0.8333, 0.4775], ["C", 0.0, 0.3333, 0.4775], ["Si", 0.1667, 0.6667, 0.4361], ["Si", 0.3333, 0.0, 0.4361], ["Si", 0.1667, 0.1667, 0.4361], ["Si", 0.3333, 0.5, 0.4361], ["Si", 0.5, 0.8333, 0.4361], ["Si", 0.5, 0.3333, 0.4361], ["Si", 0.6667, 0.6667, 0.4361], ["Si", 0.8333, 0.0, 0.4361], ["Si", 0.6667, 0.1667, 0.4361], ["Si", 0.8333, 0.5, 0.4361], ["Si", 0.0, 0.8333, 0.4361], ["Si", 0.0, 0.3333, 0.4361], ["C", 1.0, 0.5, 0.4224], ["C", 0.1667, 0.8333, 0.4224], ["C", 0.0, 0.0, 0.4224], ["C", 0.1667, 0.3333, 0.4224], ["C", 0.3333, 0.6667, 0.4224], ["C", 0.3333, 0.1667, 0.4224], ["C", 0.5, 0.5, 0.4224], ["C", 0.6667, 0.8333, 0.4224], ["C", 0.5, 1.0, 0.4224], ["C", 0.6667, 0.3333, 0.4224], ["C", 0.8333, 0.6667, 0.4224], ["C", 0.8333, 0.1667, 0.4224], ["Si", 1.0, 0.5, 0.3808], ["Si", 0.1667, 0.8333, 0.3808], ["Si", 0.0, 0.0, 0.3808], ["Si", 0.1667, 0.3333, 0.3808], ["Si", 0.3333, 0.6667, 0.3808], ["Si", 0.3333, 0.1667, 0.3808], ["Si", 0.5, 0.5, 0.3808], ["Si", 0.6667, 0.8333, 0.3808], ["Si", 0.5, 1.0, 0.3808], ["Si", 0.6667, 0.3333, 0.3808], ["Si", 0.8333, 0.6667, 0.3808], ["Si", 0.8333, 0.1667, 0.3808], ["C", 0.1667, 0.6667, 0.3669], ["C", 0.3333, 0.0, 0.3669], ["C", 0.1667, 0.1667, 0.3669], ["C", 0.3333, 0.5, 0.3669], ["C", 0.5, 0.8333, 0.3669], ["C", 0.5, 0.3333, 0.3669], ["C", 0.6667, 0.6667, 0.3669], ["C", 0.8333, 0.0, 0.3669], ["C", 0.6667, 0.1667, 0.3669], ["C", 0.8333, 0.5, 0.3669], ["C", 0.0, 0.8333, 0.3669], ["C", 0.0, 0.3333, 0.3669], ["H", 0.1667, 0.6667, 0.3434], ["H", 0.3333, 0.0, 0.3434], ["H", 0.1667, 0.1667, 0.3434], ["H", 0.3333, 0.5, 0.3434], ["H", 0.5, 0.8333, 0.3434], ["H", 0.5, 0.3333, 0.3434], ["H", 0.6667, 0.6667, 0.3434], ["H", 0.8333, 0.0, 0.3434], ["H", 0.6667, 0.1667, 0.3434], ["H", 0.8333, 0.5, 0.3434], ["H", 0.0, 0.8333, 0.3434], ["H", 0.0, 0.3333, 0.3434], ["Si", 0.9937, 0.4972, 0.0005], ["Si", 0.1549, 0.8244, 0.9993], ["Si", 0.9908, 0.9946, 0.9995], ["Si", 0.1682, 0.3355, 0.9996], ["Si", 0.3282, 0.6735, 0.001], ["Si", 0.3311, 0.1616, 0.9979], ["Si", 0.4953, 0.5, 0.0002], ["Si", 0.6585, 0.826, 0.0007], ["Si", 0.5006, 0.9977, 0.0023], ["Si", 0.6603, 0.3268, 0.9986], ["Si", 0.8276, 0.662, 0.0025], ["Si", 0.8327, 0.1627, 0.9997], ["C", 0.159, 0.663, 0.0147], ["C", 0.3277, 0.9938, 0.0124], ["C", 0.1636, 0.1635, 0.0118], ["C", 0.3308, 0.5032, 0.0136], ["C", 0.4983, 0.832, 0.0154], ["C", 0.4952, 0.3309, 0.0124], ["C", 0.6623, 0.6634, 0.0145], ["C", 0.8264, 0.9946, 0.0139], ["C", 0.6674, 0.1664, 0.0138], ["C", 0.8258, 0.493, 0.0143], ["C", 0.9953, 0.8326, 0.0143], ["C", 0.9986, 0.3318, 0.0128], ["Si", 0.1652, 0.666, 0.0555], ["Si", 0.3314, 0.9983, 0.0547], ["Si", 0.1664, 0.1658, 0.0544], ["Si", 0.3328, 0.5009, 0.0551], ["Si", 0.5, 0.833, 0.056], ["Si", 0.4993, 0.3329, 0.0546], ["Si", 0.6659, 0.6662, 0.0557], ["Si", 0.8316, 0.9986, 0.0553], ["Si", 0.6676, 0.1672, 0.0553], ["Si", 0.8314, 0.4978, 0.0554], ["Si", 0.9997, 0.8338, 0.0554], ["Si", 0.9999, 0.3334, 0.0549], ["C", 0.1667, 0.5, 0.069], ["C", 0.3333, 0.8333, 0.069], ["C", 0.1667, 1.0, 0.069], ["C", 0.3333, 0.3333, 0.069], ["C", 0.5, 0.6667, 0.069], ["C", 0.5, 0.1667, 0.069], ["C", 0.6667, 0.5, 0.069], ["C", 0.8333, 0.8333, 0.069], ["C", 0.6667, 1.0, 0.069], ["C", 0.8333, 0.3333, 0.069], ["C", 0.0, 0.6667, 0.069], ["C", 0.0, 0.1667, 0.069], ["Si", 0.1667, 0.5, 0.1106], ["Si", 0.3333, 0.8333, 0.1106], ["Si", 0.1667, 1.0, 0.1106], ["Si", 0.3333, 0.3333, 0.1106], ["Si", 0.5, 0.6667, 0.1106], ["Si", 0.5, 0.1667, 0.1106], ["Si", 0.6667, 0.5, 0.1106], ["Si", 0.8333, 0.8333, 0.1106], ["Si", 0.6667, 1.0, 0.1106], ["Si", 0.8333, 0.3333, 0.1106], ["Si", 0.0, 0.6667, 0.1106], ["Si", 0.0, 0.1667, 0.1106], ["C", 0.1667, 0.6667, 0.1245], ["C", 0.3333, 0.0, 0.1245], ["C", 0.1667, 0.1667, 0.1245], ["C", 0.3333, 0.5, 0.1245], ["C", 0.5, 0.8333, 0.1245], ["C", 0.5, 0.3333, 0.1245], ["C", 0.6667, 0.6667, 0.1245], ["C", 0.8333, 0.0, 0.1245], ["C", 0.6667, 0.1667, 0.1245], ["C", 0.8333, 0.5, 0.1245], ["C", 0.0, 0.8333, 0.1245], ["C", 0.0, 0.3333, 0.1245], ["Si", 0.1667, 0.6667, 0.166], ["Si", 0.3333, 0.0, 0.166], ["Si", 0.1667, 0.1667, 0.166], ["Si", 0.3333, 0.5, 0.166], ["Si", 0.5, 0.8333, 0.166], ["Si", 0.5, 0.3333, 0.166], ["Si", 0.6667, 0.6667, 0.166], ["Si", 0.8333, 0.0, 0.166], ["Si", 0.6667, 0.1667, 0.166], ["Si", 0.8333, 0.5, 0.166], ["Si", 0.0, 0.8333, 0.166], ["Si", 0.0, 0.3333, 0.166], ["C", 1.0, 0.5, 0.1797], ["C", 0.1667, 0.8333, 0.1797], ["C", 0.0, 0.0, 0.1797], ["C", 0.1667, 0.3333, 0.1797], ["C", 0.3333, 0.6667, 0.1797], ["C", 0.3333, 0.1667, 0.1797], ["C", 0.5, 0.5, 0.1797], ["C", 0.6667, 0.8333, 0.1797], ["C", 0.5, 1.0, 0.1797], ["C", 0.6667, 0.3333, 0.1797], ["C", 0.8333, 0.6667, 0.1797], ["C", 0.8333, 0.1667, 0.1797], ["Si", 1.0, 0.5, 0.2213], ["Si", 0.1667, 0.8333, 0.2213], ["Si", 0.0, 0.0, 0.2213], ["Si", 0.1667, 0.3333, 0.2213], ["Si", 0.3333, 0.6667, 0.2213], ["Si", 0.3333, 0.1667, 0.2213], ["Si", 0.5, 0.5, 0.2213], ["Si", 0.6667, 0.8333, 0.2213], ["Si", 0.5, 1.0, 0.2213], ["Si", 0.6667, 0.3333, 0.2213], ["Si", 0.8333, 0.6667, 0.2213], ["Si", 0.8333, 0.1667, 0.2213], ["C", 0.1667, 0.6667, 0.2351], ["C", 0.3333, 0.0, 0.2351], ["C", 0.1667, 0.1667, 0.2351], ["C", 0.3333, 0.5, 0.2351], ["C", 0.5, 0.8333, 0.2351], ["C", 0.5, 0.3333, 0.2351], ["C", 0.6667, 0.6667, 0.2351], ["C", 0.8333, 0.0, 0.2351], ["C", 0.6667, 0.1667, 0.2351], ["C", 0.8333, 0.5, 0.2351], ["C", 0.0, 0.8333, 0.2351], ["C", 0.0, 0.3333, 0.2351], ["H", 0.1667, 0.6667, 0.2586], ["H", 0.3333, 0.0, 0.2586], ["H", 0.1667, 0.1667, 0.2586], ["H", 0.3333, 0.5, 0.2586], ["H", 0.5, 0.8333, 0.2586], ["H", 0.5, 0.3333, 0.2586], ["H", 0.6667, 0.6667, 0.2586], ["H", 0.8333, 0.0, 0.2586], ["H", 0.6667, 0.1667, 0.2586], ["H", 0.8333, 0.5, 0.2586], ["H", 0.0, 0.8333, 0.2586], ["H", 0.0, 0.3333, 0.2586], ["Ta", 0.2962, 0.5539, 0.8903], ["Si", 0.6698, 0.8517, 0.7852], ["Si", 0.9532, 0.3766, 0.8574], ["O", 0.4959, 0.5177, 0.9645], ["O", 0.9651, 0.9866, 0.9636], ["Si", 0.445, 0.3596, 0.7101], ["O", 0.4188, 0.5207, 0.8601], ["O", 0.3116, 0.383, 0.9079], ["Si", 0.8601, 0.0207, 0.6499], ["O", 0.9191, 0.6234, 0.9175], ["O", 0.5146, 0.8118, 0.6929], ["O", 0.3576, 0.2207, 0.7308], ["O", 0.6154, 0.7938, 0.8178], ["O", 0.3907, 0.4791, 0.7836], ["O", 0.0272, 0.3912, 0.7187], ["O", 0.9828, 0.5123, 0.9647], ["O", 0.1586, 0.815, 0.6399], ["N", 0.6966, 0.8702, 0.6399], ["O", 0.3083, 0.5613, 0.7331], ["O", 0.0197, 0.044, 0.7361], ["O", 0.5225, 0.0052, 0.9666], ["O", 0.3657, 0.6731, 0.6378], ["O", 0.5698, 0.2881, 0.8458], ["O", 0.8781, 0.2464, 0.7698], ["O", 0.8514, 0.1583, 0.6364], ["O", 0.8532, 0.2559, 0.8823], ["O", 0.3179, 0.2819, 0.8367], ["O", 0.789, 0.0773, 0.728], ["O", 0.3486, 0.1552, 0.962], ["O", 0.7262, 0.2258, 0.6925], ["O", 0.3222, 0.7287, 0.8738], ["Si", 0.1613, 0.565, 0.7226], ["Ta", 0.2934, 0.4535, 0.8202], ["O", 0.3302, 0.3621, 0.6859], ["O", 0.779, 0.8316, 0.716], ["N", 0.7157, 0.5539, 0.8706], ["Ta", 0.5331, 0.7225, 0.6631], ["Si", 0.2073, 0.8088, 0.7642], ["O", 0.86, 0.0048, 0.8596], ["Si", 0.9075, 0.071, 0.9423], ["O", 0.0756, 0.7855, 0.7879], ["Ta", 0.0223, 0.6523, 0.6625], ["O", 0.6594, 0.3238, 0.6375], ["O", 0.186, 0.3335, 0.6368], ["Si", 0.3288, 0.3408, 0.651], ["N", 0.5368, 0.5097, 0.7312], ["Si", 0.1721, 0.339, 0.9292], ["O", 0.1379, 0.0612, 0.7994], ["O", 0.9042, 0.8316, 0.894], ["O", 0.7851, 0.9828, 0.9182], ["Si", 0.8782, 0.0046, 0.7164], ["O", 0.8414, 0.9029, 0.7821], ["O", 0.5678, 0.7321, 0.7611], ["Si", 0.8432, 0.598, 0.8424], ["Si", 0.9665, 0.3285, 0.7984], ["Si", 0.5096, 0.1252, 0.8329], ["N", 0.208, 0.9439, 0.7445], ["Si", 0.9432, 0.9116, 0.8623], ["O", 0.8783, 0.7176, 0.7504], ["Ta", 0.7383, 0.6416, 0.7136], ["O", 0.6409, 0.2994, 0.9624], ["O", 0.6056, 0.8301, 0.8759], ["N", 0.4463, 0.6818, 0.9202], ["O", 0.564, 0.3479, 0.6899], ["O", 0.8501, 0.1552, 0.964], ["Si", 0.9683, 0.6474, 0.9515], ["Si", 0.8031, 0.6608, 0.9013], ["Ta", 0.442, 0.8587, 0.9353], ["O", 0.0009, 0.5012, 0.6381], ["O", 0.1526, 0.6304, 0.6902], ["Ta", 0.9177, 0.5783, 0.7731], ["O", 0.0051, 0.4943, 0.7962], ["O", 0.8333, 0.6541, 0.967], ["O", 0.3961, 0.0609, 0.6924], ["O", 0.1879, 0.3497, 0.9643], ["O", 0.1108, 0.0346, 0.8581], ["Ta", 0.0251, 0.9322, 0.7685], ["O", 0.8864, 0.6218, 0.6939], ["N", 0.1144, 0.6445, 0.7487], ["O", 0.8004, 0.4255, 0.746], ["O", 0.3334, 0.722, 0.9668], ["O", 0.4716, 0.485, 0.637], ["N", 0.5009, 0.2808, 0.9046], ["O", 0.1286, 0.4289, 0.8581], ["O", 0.5451, 0.1453, 0.798], ["Ta", 0.7311, 0.0464, 0.8828], ["O", 0.9193, 0.7764, 0.8408], ["Ta", 0.5677, 0.187, 0.6696], ["O", 0.5922, 0.0528, 0.9137], ["Si", 0.3589, 0.0696, 0.7272], ["O", 0.3412, 0.2009, 0.6388], ["O", 0.3636, 0.8666, 0.7803], ["Ta", 0.4871, 0.8124, 0.8457], ["O", 0.1134, 0.7927, 0.9638], ["O", 0.517, 0.0336, 0.6397], ["O", 0.8, 0.5553, 0.8078], ["O", 0.1392, 0.4667, 0.9175], ["O", 0.6336, 0.8022, 0.9642], ["Si", 0.5155, 0.0193, 0.7748], ["Si", 0.2221, 0.1043, 0.8313], ["O", 0.9344, 0.5201, 0.8544], ["Ta", 0.8372, 0.2744, 0.7301], ["O", 0.9899, 0.0034, 0.6351], ["Si", 0.5607, 0.6557, 0.9423], ["O", 0.8793, 0.2715, 0.8287], ["O", 0.5066, 0.0832, 0.7431], ["O", 0.6403, 0.636, 0.6788], ["O", 0.333, 0.9391, 0.9248], ["O", 0.1167, 0.327, 0.8014], ["O", 0.3332, 0.0434, 0.8344], ["O", 0.8721, 0.6639, 0.6382], ["N", 0.5688, 0.0209, 0.8494], ["O", 0.9154, 0.0563, 0.6829], ["Si", 0.4445, 0.5702, 0.7526], ["O", 0.6694, 0.6347, 0.9215], ["Ta", 0.4949, 0.1613, 0.9354], ["Ta", 0.5114, 0.3883, 0.8714], ["O", 0.3308, 0.6405, 0.8208], ["O", 0.645, 0.9869, 0.779], ["O", 0.0432, 0.1797, 0.922]]}, "definitions": "The barrier for holes is the channel's valence edge less the insulator's, and that for electrons is the insulator's conduction edge less the channel's. By our own rule, the glass's valence edge passes over one filled level for every 20 anions, which in oxides usually puts it 0.2 to 0.7 eV under the highest, and with nitrogen can put it further. Its conduction edge passes over up to as many empty levels that are spread over fewer than ten atoms.", "run_times": ["r²SCAN and HSE06 on the channel's crystal (8 atoms): 8 s on 16 vCPUs (Intel Xeon).", "melt, quench and vibrations of the glass with PET-MAD, 6 runs (108 atoms): 1,920 to 2,164 s each on 4 vCPUs (AMD EPYC).", "r²SCAN relaxation of the glass in the DFT code, 6 runs (108 atoms): 183 to 544 s each on 16 vCPUs (AMD EPYC, Intel Xeon).", "levels of the glass in the DFT code, once with HSE06 and twice with dielectric-dependent PBE0, 6 runs (108 atoms): 189 to 518 s each on 16 vCPUs (AMD EPYC, Intel Xeon).", "melt and quench of the insulator on the channel with PET-MAD, 10 runs (288 atoms): 819 to 2,105 s each on 16 vCPUs (AMD EPYC, Intel Xeon).", "r²SCAN relaxation of the stack in the DFT code, 10 runs (384 atoms): 202 to 443 s each on 16 vCPUs (AMD EPYC, Intel Xeon)."]}